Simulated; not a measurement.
{"formula": "HfZr2Rh5", "space_group": "Pbam", "property": "optical response and colour of a metal", "method": {"name": "r²SCAN", "program": "dft", "known_error": "In our tests on 21 metals, its reflectance near 633 nm missed the measured one by 4 percentage points in the median, but by 19 to 28 in copper, TiN and AuAl₂, and in an earlier test by 38 in VN."}, "notes": ["The spectrum is that of independent particles, without local fields or spin–orbit coupling. The free electrons' damping isn't calculated, but taken as 0.1 eV. The transitions between bands are smeared by 0.1 eV, and their lifetimes, which would smooth peaks and dips, are left out.", "A reflectance is a flat surface's at normal incidence, and the colour is that of its mirror reflection in daylight. They and ε are means over polarisations. The film is free-standing and has that mean ε, and the sunlight is AM1.5G. The sphere is far smaller than the wavelength, and a value for a range is a mean over photon energy.", "The lowest plasmon is taken as the first energy at which ε₁ rises through zero with an ε₂ under 2, or under 5 if that zero is sharp. The strongest peak of energy loss can lie far higher. Over 8 eV ε₁ often grazes zero, so the plasmon can be many eV wide, and another zero could have counted. Its energy hasn't been tested against measurement."], "structure": {"cell": {"a": 5.605, "b": 10.915, "c": 4.266}, "sites": [["Hf", "2a", 0, 0, 0], ["Zr", "4h", 0.1572, 0.3539, 0.5], ["Rh", "2c", 0, 0.5, 0], ["Rh", "4g", 0.0982, 0.7569, 0], ["Rh", "4h", 0.1836, 0.1071, 0.5]], "relaxed_in": "r²SCAN", "starting_structure": "a guess, made by putting other elements into another crystal's structure, and relaxing or resizing it with learned potentials"}, "values": {"unscreened_plasma_energy_of_free_electrons_eV": 3.05, "least_unscreened_plasma_energy_over_polarisations_eV": 2.75, "polarisation_of_plasmon_and_onset": "along a", "lowest_plasmon_eV": 10.28, "interband_onset_eV": null, "reflectance_percent": {"450 nm": 50, "550 nm": 52, "633 nm": 56, "650 nm": 57}, "permittivity_at_633_nm": {"ε1": 3.2, "ε2": 26}, "interband_ε2": {"0.5 eV": 44, "0.75 eV": 46, "1 eV": 41, "1.25 eV": 36, "1.5 eV": 30, "2 eV": 25, "3 eV": 20, "5 eV": 14}, "colour_CIELAB": {"L*": 78, "a*": 2, "b*": 2, "C*": 3}, "sunlight_absorbed_by_an_opaque_piece_percent": 43, "daylight_through_a_10_nm_film_percent": 20, "width_of_hyperbolic_range_eV": 0.0, "absorption_of_a_small_sphere_in_water_um2_per_um3": {"400 to 700 nm": 11, "700 to 1350 nm": 3.9}, "mean_interband_ε2_from_800_to_2500_nm": 39}, "ground_state": {"method": "r²SCAN", "program": "dft", "energy_above_hull_meV_per_atom": 0, "magnetic_order": "none"}, "notes_on_the_results": {"notes": ["The free electrons' plasma energy is 3.05 eV (3.2 along a, 2.7 along b and 3.2 along c). The plasmon is given for light polarised along a, where the crystal conducts best. That polarisation's ε₁ first rises through zero at 0.48 eV, but with an ε₂ of 43 that is too damped to count as a plasmon. The lowest zero that is sharp, or has little loss, is the plasmon at 10.28 eV.", "For light polarised along a, the ε₂ of the transitions between bands is already over 1 at 0.3 eV, the lowest energy that is looked at, so no onset is given. A clear window, in which it stays under 1 just above the plasmon, is looked for only where the plasmon lies under 5 eV.", "At 633 nm, by axis, ε is −0.40 + 29i along a, 3.5 + 23i along b and 6.6 + 26i along c. Depending on the polarisation, it reflects 60% along a, 54% along b and 55% along c, a contrast of 6 points.", "The absorption of a small sphere of it in water has no strong, clear peak between 0.5 and 5 eV, but rises to 37 μm² per μm³ by 5 eV. The sphere's plasmon needs ε₁ near −3.5 and a small ε₂.", "From 3.67 eV to 4.25 eV, ε₁ is negative for one polarisation and positive for another, and that is the widest of several such stretches. But to count as hyperbolic it has to be larger in size than ε₂ in both, and no such range is 0.05 eV wide. Within that stretch it comes nearest at 4.00 eV, where ε is 1.6 + 17i along a, 2.9 + 20i along b and −1.8 + 17i along c."]}, "run_times": {"this_property": ["r²SCAN single point with independent-particle optics (16 atoms, 240 k-points, 120-point k-mesh for the optics, 294 bands, k·p interpolation between the k-points): 8.3 min on 4 vCPUs (Intel Xeon)."]}}